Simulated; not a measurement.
{"formula": "C10H18FNO3", "space_group": "P2_1", "property": "orbital make-up of the electronic states", "method": {"name": "r²SCAN+rVV10, with Löwdin's projections of the states", "program": "our DFT code", "known_error": "In our tests on 61 crystals, our DFT code and VASP agreed within 0.05 eV on a centre and 1 point on a share nine times in ten, but another choice of orbitals often changes a share by 10 to 60% of itself, and typically moves a centre by 0.1 eV, or by 0.3 for an early metal's d and 0.7 for a metal's p."}, "notes": ["Our DFT code projects the states on free atoms' orbitals, made orthogonal by Löwdin's method, and our own script averages over energy, so counts and shares are approximate.", "A shell's centre is the mean energy of the middle 80% of its filled states, over all its element's atoms, and its marks are the means around their 10% and 90% points. Its count includes its share of the bonds, so a formally empty shell has one too.", "Energies are from the valence-band top, and states are counted down to −12 eV. A shell may have gaps between its marks, so its centre is a mean and needn't be a level. Weight in a distant band can pull a mark far out, and the centre too.", "The shares of the highest filled and the lowest empty state are means over any states that are degenerate with them. Those within 0.3 eV can differ, since a flatter band nearby can outweigh that state.", "The rest of the states lies in shells that aren't named, such as most elements' outer s, or in no orbital, as between the atoms.", "The remaining notes are on the crystal's structure and ground state.", "In a crystal of molecules, the gap in r²SCAN+rVV10 was typically 35 to 45% narrower than by G₀W₀ in our tests."], "caution": "Some of these results are doubtful; see the notes after them.", "values": {"filled_shells": {"C 2p": {"electrons_per_atom": 2.8, "centre_eV": -4.7, "lower_mark_eV": -8.3, "upper_mark_eV": -2.1}, "H 1s": {"electrons_per_atom": 0.7, "centre_eV": -4.69, "lower_mark_eV": -9.4, "upper_mark_eV": -2.4}, "O 2p": {"electrons_per_atom": 4.6, "centre_eV": -3.4, "lower_mark_eV": -7.9, "upper_mark_eV": -0.6}, "N 2p": {"electrons_per_atom": 3.5, "centre_eV": -4.65, "lower_mark_eV": -10.8, "upper_mark_eV": -0.1}, "F 2p": {"electrons_per_atom": 5.4, "centre_eV": -4.63, "lower_mark_eV": -7.9, "upper_mark_eV": -2.5}}, "shares_within_0.3_eV_of_the_valence_band_top_percent": {"N 2p": 48, "O 2p": 24, "C 2p": 16, "H 1s": 7, "F 2p": 1, "the rest": 3}, "shares_within_0.3_eV_of_the_conduction_band_bottom_percent": {"H 1s": 33, "C 2p": 27, "O 2p": 8, "N 2p": 2, "F 2p": 1, "the rest": 30}, "shares_of_the_highest_filled_state_percent": {"N 2p": 47, "O 2p": 26, "C 2p": 17, "H 1s": 6, "F 2p": 1, "the rest": 2}, "shares_of_the_lowest_empty_state_percent": {"H 1s": 40, "C 2p": 20, "O 2p": 5, "the rest": 34}}, "structure": {"cell": {"a": 7.69, "b": 8.58, "c": 8.249, "beta": 96.82}, "sites": [["C", "2a", 0.0668, 0, 0.2338], ["C", "2a", 0.1188, 0.4335, 0.0171], ["C", "2a", 0.1421, 0.1169, 0.6583], ["C", "2a", 0.2012, 0.5698, 0.1169], ["C", "2a", 0.2123, 0.0965, 0.4953], ["C", "2a", 0.2571, 0.5145, 0.7784], ["C", "2a", 0.2543, 0.2534, 0.4248], ["C", "2a", 0.3487, 0.6481, 0.8739], ["C", "2a", 0.3677, 0.9861, 0.5119], ["C", "2a", 0.3726, 0.6197, 0.0572], ["H", "2a", -0.008, 0.4025, 0.0534], ["H", "2a", 0.0304, 0.1962, 0.6453], ["H", "2a", 0.1019, 0.0047, 0.7033], ["H", "2a", 0.11, 0.6682, 0.1057], ["H", "2a", 0.1386, 0.3282, 0.4146], ["H", "2a", 0.2044, 0.3307, 0.0318], ["H", "2a", 0.2253, 0.5391, 0.2461], ["H", "2a", 0.2443, 0.1648, 0.7475], ["H", "2a", 0.2283, 0.5464, 0.6506], ["H", "2a", 0.2995, 0.2407, 0.3052], ["H", "2a", 0.329, 0.8717, 0.5532], ["H", "2a", 0.3445, 0.4135, 0.7887], ["H", "2a", 0.3575, 0.3087, 0.507], ["H", "2a", 0.3526, 0.8318, 0.1398], ["H", "2a", 0.422, 0.9731, 0.3968], ["H", "2a", 0.468, 0.0334, 0.6037], ["H", "2a", 0.47, 0.5261, 0.0796], ["H", "2a", 0.475, 0.6727, 0.8308], ["O", "2a", 0.0614, 0.0276, 0.3932], ["O", "2a", 0.2015, 0.993, 0.1669], ["O", "2a", 0.4442, 0.7525, 0.1425], ["N", "2a", 0.0956, 0.4747, 0.8447], ["F", "2a", 0.2451, 0.7832, 0.8436]], "relaxed_in": "r²SCAN+rVV10", "starting_structure": "a measured one from the Crystallography Open Database"}, "ground_state": {"method": "r²SCAN+rVV10", "program": "our DFT code", "energy_above_hull_meV_per_atom": 154, "magnetic_order": "none"}, "notes_on_the_results": {"notes": ["What a shell has below the lowest energy that is counted, as in the 2s bands of N, O and F, is left out, so its count can be short. That limit may run through a band here, so the marks and centres of N 2p may depend on it.", "The remaining notes are on the crystal's structure and ground state.", "Its volume ends 5% smaller than in the measured structure from which it began. The calculation leaves out thermal and zero-point expansion."]}, "run_times": {"this_property": ["Our DFT code, r²SCAN+rVV10 single point with density of states (66 atoms, 36 k-points, 392-point k-mesh for the density of states): 3.0 min on 16 vCPUs (AMD EPYC)."]}}